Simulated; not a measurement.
{"formula": "Hg4TeSe2S", "space_group": "I-42m", "property": "lattice thermal conductivity", "of": {"temperature_K": 300}, "method": {"name": "harmonic phonons by finite displacements in r²SCAN+rVV10", "program": "Our DFT code for the forces and phonopy 4.13 for the interpolation, with our own scripts for the force constants and sums", "known_error": "In our tests of r²SCAN, 11 of 136 crystals with a measured structure had an imaginary mode, and in 7 crystals whose lowest mode was at 20i to 73i cm⁻¹, VASP's lay within 9 cm⁻¹ of it."}, "notes": ["The electrons are smeared by 0.15 eV, which weakens any anomaly that comes from the Fermi surface.", "In a metal an imaginary mode can depend on the functional: in our test on a compound without moments, one of about 70i cm⁻¹ in r²SCAN was a real 75 in PBEsol.", "The k-points can move a metal's low modes far: in our tests a denser mesh raised one by half in one metal, and made a large imaginary one real in another.", "Wavevectors q are in the reciprocal axes of the conventional cell.", "The values leave out spin–orbit coupling."], "caution": "The crystal's structure or ground state is in some doubt; see the notes after the results.", "structure": {"cell": {"a": 6.181, "c": 12.323}, "sites": [["Hg", "8i", 0.2331, 0.2331, 0.374], ["Te", "2a", 0, 0, 0], ["Se", "4d", 0, 0.5, 0.25], ["S", "2b", 0, 0, 0.5]], "relaxed_in": "r²SCAN+rVV10", "starting_structure": "a calculated one from the Alexandria database"}, "values": {"conductivity_W_per_m_K": null}, "ground_state": {"method": "r²SCAN+rVV10", "program": "our DFT code", "energy_above_hull_meV_per_atom": 30, "magnetic_order": "none"}, "notes_on_the_results": {"notes": ["No conductivity was calculated, since the Boltzmann equation needs every phonon to be real.", "There are imaginary modes at 1 of the 4 wavevectors that were calculated. The lowest calculated mode is 6i cm⁻¹ at the zone-boundary point q = (0, 0, 1). It has 87% of its kinetic energy on Hg and 13% on Se, and moves the atoms mostly perpendicular to c. Hg moves furthest. So the crystal, as calculated, would probably distort at 0 K, unless zero-point motion prevents it. Heat can make such a structure stable, which harmonic phonons can't show.", "The remaining notes are on the crystal's structure and ground state.", "The ground state's bands, in r²SCAN+rVV10, touch or overlap only slightly, and that functional can close a real gap."]}, "run_times": {"this_property": ["Our DFT code, r²SCAN+rVV10 single point (8 atoms, 8×8×8 k-mesh): 44 s on 4 vCPUs (AMD EPYC).", "Our DFT code, r²SCAN+rVV10 single point, 59 runs: from 29 s (8 atoms, 8×8×8 k-mesh) to 2.3 min (16 atoms, 512 k-points) on 16 vCPUs (AMD EPYC), summing to 82 min.", "phonopy, phonon spectrum and thermal properties from given force constants (8 atoms): 2 s on 4 vCPUs (AMD EPYC).", "phonopy, phonon density of states from given force constants (8 atoms): 2 s on 4 vCPUs (AMD EPYC).", "Together these used 22 vCPU-hours."]}}